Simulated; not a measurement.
{"formula": "CaAu5Al", "space_group": "I-4m2", "property": "Mössbauer parameters", "of": {"nucleus": "197Au"}, "method": {"name": "r²SCAN", "program": "dft", "known_error": "Those of linear gold(I) were 11 to 38% too small, and those of square-planar gold(III) up to 1.9 mm/s off, most of all where the measured one is near zero."}, "notes": ["Spin–orbit coupling is left out, which can move the gradients at and beside Au. In our tests it moved some heavy elements' by next to nothing, and Bi's in Bi₂Se₃ by over half.", "The line was fitted to shifts from −1.47 to +2.45 mm/s, so one outside that range may be further off."], "structure": {"cell": {"a": 7.071, "c": 5.288}, "sites": [["Ca", "2a", 0, 0, 0], ["Au", "2c", 0, 0.5, 0.25], ["Au", "8g", 0.3021, 0.3021, 0], ["Al", "2d", 0, 0.5, 0.75]], "relaxed_in": "r²SCAN", "starting_structure": "a calculated one, made by putting other elements into a structure from the Materials Project or the Crystallography Open Database and relaxing it with the learned potential PET-OMat"}, "values": {"sites": {"Au1": {"isomer_shift_mm_per_s": null, "quadrupole_splitting_mm_per_s": 0.43, "Vzz_1e21_V_per_m2": 4.08, "asymmetry": 0, "Vzz_axis": "along c (towards a neighbouring Al)"}, "Au2": {"isomer_shift_mm_per_s": null, "quadrupole_splitting_mm_per_s": 1.77, "Vzz_1e21_V_per_m2": 16.1, "asymmetry": 0.5, "Vzz_axis": "at right angles to c (towards a neighbouring Ca)"}}}, "ground_state": {"method": "r²SCAN", "program": "dft", "energy_above_hull_meV_per_atom": 13, "magnetic_order": "none"}, "notes_on_the_results": {"notes": ["The parameters are for atoms at rest. Velocities are for the γ ray of 77.3 keV. The splitting has the sign of eQVzz, for the ground level's tabulated quadrupole moment Q of +547 mb (Stone, IAEA, INDC(NDS)-0833, 2021). A site's number counts its element's sites in the structure's order.", "At Au1 the isomer shift comes out as +0.56 mm/s.", "At Au2 the isomer shift comes out as +2.48 mm/s.", "By Löwdin's projections in the DFT code, Au1's d orbitals hold 9.70 electrons, and dxy + dx²−y² − (dxz + dyz)/2 − dz² is +0.07, with z along the axis of Vzz; Au2's d orbitals hold 9.71 electrons, and dxy + dx²−y² − (dxz + dyz)/2 − dz² is −0.02, with z along the axis of Vzz. These counts move charge from anions to cations, so they compare only between sites with like neighbours, and to about 0.03 electron. A positive imbalance makes Vzz more positive, but uneven p orbitals, which aren't counted, often outweigh it.", "The isomer shift is against a source in Pt, from the density at the nucleus by a straight line that is fitted to the measured shifts of 12 sites. It misses those by nearly a fifth of their range, so the shift isn't given as a value."]}, "run_times": {"this_property": ["r²SCAN single point with electric field gradients (7 atoms, 3,072 k-points): 2.1 min on 4 vCPUs (Intel Xeon).", "r²SCAN single point with electric field gradients on a coarser k-mesh as a check (7 atoms, 1,536 k-points): 51 s on 4 vCPUs (Intel Xeon).", "r²SCAN single point (7 atoms, 720 k-points): 28 s on 4 vCPUs (AMD EPYC).", "Together these used 14 vCPU-minutes."]}}